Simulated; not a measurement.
{"title": "The residual resistivity of Hf2Si (CuAl2 type) with Hf on sites of Si, 6.2 for each 100 of all its sites, which is 19% of its Si sites", "composition, at.%": {"Hf": 72.9, "Si": 27.1}, "the perfect crystal": "Hf2Si (CuAl2 type), I4/mcm (140)", "series": ["The residual resistivity of Hf2Si (CuAl2 type) with Hf on sites of Si", "The residual resistivity of Hf2Si (CuAl2 type) with defects, about 6 for each 100 of all the crystal's sites", "The residual resistivity of silicides with the other element on sites of Si, about 6 for each 100 of all the crystal's sites"], "method": "The Kubo–Greenwood formula, summed by our own script on the levels and velocities of plane-wave PAW DFT in VASP 6.6.1, in r²SCAN, PBEsol and LDA, all on structures that PBEsol relaxed at 400 eV on 2×2×2 k-points. Each method has one self-consistent run on each cell, on 8 other inequivalent k-points, at 400 eV, with a Gaussian smearing of 0.1 eV and the PBE PAW datasets Si and Hf_pv. The runs have no spin, and no moments were tried. A periodic cell conducts perfectly by itself, so each one's conductivity, as a mean over directions, was summed with an added scattering rate η of 0.1 to 0.5 eV (a Lorentzian's half width), and fitted to 1/(ρ + aη) + cη. The result is the cells' mean ρ, and the extrapolation is our own. The atoms are at rest, so it leaves out phonons, as well as grain boundaries, surfaces, spin–orbit coupling and localisation beyond the cell.", "structures found by": "Three supercells of different shapes each had 140 Hf and 70 Si sites. In each, 13 random Si atoms were replaced by Hf. Each cell was shaken and relaxed on the learned potential PET-MAD, and PBEsol then relaxed its atoms and its cell. The disorder is frozen in, and wasn't annealed. We didn't calculate whether the crystal would hold so much, or would hold it in this form, so a real film may instead have other defects, clusters or a second phase.", "our tests": "We compared about 680 of our results with about 3 defects for each 100 sites, in PBEsol, with the dilute limit by another method and program, which they needn't match exactly. In hosts with ample carriers, about 530 defects with no spin gave a median of 0.99 times that limit, with four fifths between 0.78 and 1.22 times, and all between 0.3 and 2.5. Another 70 weak scatterers, whose limit is under 5 µΩ·cm, gave 0.8 to 2.3 times, and 34 that were run with spin 0.2 to 1.9. In semimetals and other hosts with few carriers, 46 gave 0.1 to 3.3 times. That leaves out the cases that we call unresolved and ten whose guests lay in another place, and no larger amount was compared. The functionals share these errors, so their spread is no bound on them.", "lab check": "This method narrowly passed its lab check on crystals. r²SCAN (or PBEsol, for three with moments) was off by a factor of 1.32 on average, where our limit for passing is 1.35, against the measured residual resistivities of 21 crystals with 2 to 26% of vacancies or solutes. It gave 0.6 to 1.3 times the measured value, but 3.5 times for one nitride whose perfect crystal is unstable. It put in the right order all ten pairs that differ only in amount, and whose measured values differ by over 20%. None had interstitials or exchanged atoms, and none was of NiAl, TiN, Ru, Mo, Rh or Ir.", "results": {"r²SCAN": {"the residual resistivity, in µΩ·cm": 186, "the same from each cell alone, µΩ·cm": [188, 184, 186], "the same from η of 0.2 to 0.6 eV, µΩ·cm": 187, "the same for the perfect crystal, which should give zero, µΩ·cm": 8.5, "states at the Fermi level, per eV and atom": 0.56, "the perfect crystal's states there": 0.4}, "PBEsol": {"the residual resistivity, in µΩ·cm": 182, "the same from each cell alone, µΩ·cm": [183, 180, 183], "the same from η of 0.2 to 0.6 eV, µΩ·cm": 182, "the same for the perfect crystal, which should give zero, µΩ·cm": 8.7, "states at the Fermi level, per eV and atom": 0.61, "the perfect crystal's states there": 0.44}, "LDA": {"the residual resistivity, in µΩ·cm": 182, "the same from each cell alone, µΩ·cm": [183, 179, 183], "the same from η of 0.2 to 0.6 eV, µΩ·cm": 181, "the same for the perfect crystal, which should give zero, µΩ·cm": 8.4, "states at the Fermi level, per eV and atom": 0.61, "the perfect crystal's states there": 0.44}}, "the methods' range, as % of their mean": 2, "the resistivity over the number of defects for each 100 of all the sites, µΩ·cm": {"r²SCAN": 30, "PBEsol": 29, "LDA": 29}, "the relaxed cells, in PBEsol": {"density, g/cm³": 12.1, "the perfect crystal's density, g/cm³": 11.7, "swelling over the perfect crystal with as many sites, % by volume (unsure by 0.5 points or more)": 3.8, "the largest principal strain of any cell against the perfect crystal, at equal volumes, % (unsure by up to 2 points)": 1.9, "rms move of the atoms from their sites, Å": 0.11, "shortest and typical distance from an atom of the first element to the nearest of the second, Å": {"Si–Si": [2.5, 2.61], "Si–Hf": [2.6, 2.72], "Hf–Hf": [2.74, 2.89]}}, "the first cell": {"vectors, Å": [[-13.096, -6.539, 5.334], [-6.53, 13.071, -5.297], [-3.241, -9.78, -13.212]], "atoms, Å": [["Si", -19.61, -6.49, -9.21], ["Si", -16.33, -3.17, -11.91], ["Si", -16.32, -3.16, -9.16], ["Si", -13.03, 0.03, -14.52], ["Si", -16.35, -9.89, -6.54], ["Si", -13.1, -6.54, -6.47], ["Si", -9.74, -3.28, -11.85], ["Si", -9.79, -3.26, -9.09], ["Si", -9.83, -9.81, -6.54], ["Si", -16.35, 3.26, -9.19], ["Si", -6.63, -6.5, -9.19], ["Si", -6.65, -6.55, -6.5], ["Si", -19.52, 0.03, -9.23], ["Si", -19.56, -0.01, -6.55], ["Si", -16.36, -3.24, -6.53], ["Si", -16.31, -3.28, -3.93], ["Si", -13.07, -0.01, -9.15], ["Si", -13.07, 0.01, -6.54], ["Si", -9.77, 3.27, -9.17], ["Si", -13.1, -6.54, -3.91], ["Si", -13.07, -6.53, -1.3], ["Si", -9.82, -3.21, -6.53], ["Si", -9.84, -3.22, -3.91], ["Si", -6.53, 0.0, -9.18], ["Si", -6.54, 0.02, -6.54], ["Si", -13.05, 6.54, -6.5], ["Si", -3.26, -3.25, -6.53], ["Si", -3.25, -3.27, -4.0], ["Si", -6.53, 6.57, -9.31], ["Si", -16.34, 3.25, -6.56], ["Si", -16.32, 3.31, -4.01], ["Si", -16.33, -3.3, -1.3], ["Si", -3.21, 3.2, -4.03], ["Si", -13.09, 0.0, -3.95], ["Si", -13.11, -0.02, -1.35], ["Si", -9.8, 3.28, -6.53], ["Si", -9.83, 3.26, -3.95], ["Si", -13.06, -6.51, 1.28], ["Si", -13.03, -6.5, 3.85], ["Si", -9.85, -3.23, -1.29], ["Si", -9.81, -3.23, 1.3], ["Si", -6.55, 0.02, -3.97], ["Si", -6.54, -0.01, -1.37], ["Si", -9.79, 9.86, -6.67], ["Si", -16.33, 3.3, -1.37], ["Si", -13.09, 6.57, -3.98], ["Si", -13.13, 6.58, -1.37], ["Si", -13.13, -0.03, 1.31], ["Si", -16.36, -9.85, -9.25], ["Si", -9.84, 3.28, -1.36], ["Si", -6.5, 6.54, -4.01], ["Si", -13.01, -13.02, -9.29], ["Si", -12.99, -13.04, -6.65], ["Si", -9.82, -9.79, -11.92], ["Si", -9.88, -9.81, -9.18], ["Si", -3.25, 3.23, -1.39], ["Si", -9.75, 3.35, -14.55], ["Hf", -18.47, -4.14, -10.47], ["Hf", -7.54, 2.3, -13.24], ["Hf", -17.31, -5.39, -7.97], ["Hf", -15.48, -5.35, -10.54], ["Hf", -6.41, -0.05, -11.9], ["Hf", -15.33, -1.01, -13.26], ["Hf", -17.35, -1.0, -10.56], ["Hf", -14.14, -2.24, -10.46], ["Hf", -11.93, -2.29, -13.22], ["Hf", -12.02, 2.34, -15.8], ["Hf", -14.16, 2.28, -13.21], ["Hf", -10.74, 1.08, -13.26], ["Hf", -8.8, 1.11, -15.9], ["Hf", -13.0, -0.02, -11.87], ["Hf", -15.44, -7.64, -7.8], ["Hf", -17.31, -7.68, -5.12], ["Hf", -14.11, -8.79, -5.25], ["Hf", -12.04, -8.82, -7.8], ["Hf", -3.28, -3.51, -9.17], ["Hf", -11.95, -4.2, -10.47], ["Hf", -14.16, -4.2, -7.79], ["Hf", -10.8, -5.46, -7.78], ["Hf", -8.78, -5.44, -10.44], ["Hf", -13.16, -6.52, -9.12], ["Hf", -8.76, -1.06, -13.16], ["Hf", -10.76, -1.08, -10.4], ["Hf", -7.6, -2.26, -10.41], ["Hf", -18.55, -8.88, -7.97], ["Hf", -8.83, -7.59, -7.87], ["Hf", -10.86, -7.58, -5.2], ["Hf", -14.15, 4.24, -10.56], ["Hf", -12.18, 4.37, -13.24], ["Hf", -5.58, -4.41, -10.62], ["Hf", -7.6, -4.28, -7.83], ["Hf", -4.41, -5.66, -7.71], ["Hf", -15.16, -12.14, -5.37], ["Hf", -12.02, -10.83, -5.26], ["Hf", -14.0, -10.87, -2.54], ["Hf", -17.35, 1.05, -7.9], ["Hf", -15.3, 1.07, -10.46], ["Hf", -15.31, -1.0, -7.83], ["Hf", -17.36, -1.03, -5.23], ["Hf", -14.11, -2.23, -5.24], ["Hf", -12.05, -2.23, -7.84], ["Hf", -12.01, 2.22, -10.36], ["Hf", -14.1, 2.25, -7.86], ["Hf", -10.82, 1.04, -7.82], ["Hf", -8.74, 1.08, -10.46], ["Hf", -8.62, 5.62, -13.31], ["Hf", -10.94, 5.6, -10.4], ["Hf", -7.52, 4.31, -10.54], ["Hf", -18.55, -2.19, -7.91], ["Hf", -9.86, 3.45, -11.9], ["Hf", -12.06, -4.28, -5.2], ["Hf", -14.1, -4.31, -2.61], ["Hf", -10.86, -5.48, -2.61], ["Hf", -8.9, -5.44, -5.27], ["Hf", -8.77, -1.0, -7.84], ["Hf", -10.85, -1.0, -5.22], ["Hf", -7.59, -2.21, -5.23], ["Hf", -5.53, -2.21, -7.79], ["Hf", -18.56, -4.28, -5.16], ["Hf", -7.56, 2.25, -7.83], ["Hf", -4.29, 1.03, -7.91], ["Hf", -15.34, -5.51, -5.23], ["Hf", -5.51, -4.25, -5.29], ["Hf", -7.63, -4.19, -2.53], ["Hf", -10.81, 7.59, -7.89], ["Hf", -8.75, 7.55, -10.63], ["Hf", -6.69, -6.5, -3.83], ["Hf", -15.32, -7.57, -2.57], ["Hf", -4.3, -1.01, -5.25], ["Hf", -14.09, -8.77, 0.03], ["Hf", -12.03, -8.75, -2.6], ["Hf", -18.57, 2.26, -5.29], ["Hf", -7.56, 8.81, -8.02], ["Hf", -17.28, 1.1, -2.77], ["Hf", -15.31, 1.04, -5.26], ["Hf", -6.37, 6.5, -6.65], ["Hf", -8.88, -7.6, -2.51], ["Hf", -10.83, -7.55, -0.02], ["Hf", -14.09, 4.3, -5.27], ["Hf", -12.0, 4.27, -7.79], ["Hf", -15.32, -1.05, -2.62], ["Hf", -4.18, 5.42, -5.25], ["Hf", -14.12, -2.25, -0.02], ["Hf", -12.07, -2.23, -2.62], ["Hf", -12.05, 2.24, -5.25], ["Hf", -14.1, 2.24, -2.66], ["Hf", -10.86, 1.02, -2.64], ["Hf", -8.78, 1.04, -5.25], ["Hf", -8.76, 5.5, -7.92], ["Hf", -10.81, 5.52, -5.21], ["Hf", -7.61, 4.26, -5.21], ["Hf", -5.44, 4.21, -8.02], ["Hf", -12.05, -4.28, -0.01], ["Hf", -14.08, -4.29, 2.59], ["Hf", -10.82, -5.47, 2.58], ["Hf", -8.79, -5.46, 0.02], ["Hf", -8.79, -1.01, -2.62], ["Hf", -10.87, -1.0, 0.0], ["Hf", -7.59, -2.21, -0.02], ["Hf", -5.51, -2.22, -2.69], ["Hf", -5.48, 2.24, -5.3], ["Hf", -7.58, 2.24, -2.64], ["Hf", -4.3, 1.01, -2.69], ["Hf", -15.3, -5.53, -0.03], ["Hf", -2.22, -1.01, -2.76], ["Hf", -4.36, -1.03, -0.05], ["Hf", -7.52, 10.97, -5.49], ["Hf", -18.57, 4.31, -2.74], ["Hf", -9.69, 9.77, -3.96], ["Hf", -15.32, 5.55, -2.68], ["Hf", -17.41, 5.56, -0.19], ["Hf", -14.03, 4.38, -0.1], ["Hf", -12.07, 4.33, -2.65], ["Hf", -19.5, -6.36, -11.86], ["Hf", -12.06, 8.82, -5.32], ["Hf", -14.1, 8.81, -2.67], ["Hf", -10.9, 7.54, -2.59], ["Hf", -8.7, 7.52, -5.42], ["Hf", -12.14, 2.17, -0.09], ["Hf", -17.33, -7.64, -10.48], ["Hf", -14.18, -8.87, -10.55], ["Hf", -8.75, 1.0, -0.08], ["Hf", -8.83, 5.52, -2.67], ["Hf", -14.17, -4.18, -13.29], ["Hf", -10.85, -5.53, -13.14], ["Hf", -5.44, 4.15, -2.8], ["Hf", -13.19, -6.49, -11.88], ["Hf", -5.46, 8.86, -5.35], ["Hf", -10.7, -1.07, -15.75], ["Hf", -7.44, -2.15, -16.0], ["Hf", -15.32, 1.03, -0.06], ["Hf", -9.63, -3.4, -14.58], ["Hf", -12.01, -10.81, -10.58], ["Hf", -14.1, -10.84, -7.94], ["Hf", -10.82, -12.01, -7.92], ["Hf", -8.78, -11.96, -10.55], ["Hf", -8.81, -7.57, -13.31], ["Hf", -10.8, -7.6, -10.55], ["Hf", -7.71, -8.83, -10.42], ["Hf", -2.21, 0.89, -0.3], ["Hf", -15.33, -1.08, 2.63], ["Hf", -7.46, -4.42, -13.1], ["Hf", -17.38, -12.04, -7.98], ["Hf", -12.03, -2.24, 2.63], ["Hf", -6.51, -6.81, -11.89], ["Hf", -15.2, -14.0, -8.06], ["Hf", -4.29, -7.41, -10.3], ["Hf", -20.53, -2.14, -10.55], ["Hf", -18.53, -2.17, -13.24], ["Hf", -9.77, 3.5, -17.21]]}, "run_times": ["relaxations with the learned potential PET-MAD, and not DFT, 4 runs (210 atoms): 16 to 42 s each on 4 vCPUs (Intel Xeon).", "PBEsol relaxation, in VASP, 5 runs (210 atoms): 1,317 to 14,746 s each on 32 vCPUs (AMD EPYC, Intel Xeon).", "r²SCAN single point with optical matrix elements, in VASP, 6 runs (210 atoms): 4,093 to 7,049 s each on 32 vCPUs (AMD EPYC, Intel Xeon).", "PBEsol single point with optical matrix elements, in VASP, 6 runs (210 atoms): 1,766 to 5,185 s each on 32 vCPUs (AMD EPYC, Intel Xeon).", "LDA single point with optical matrix elements, in VASP, 6 runs (210 atoms): 1,528 to 4,945 s each on 32 vCPUs (AMD EPYC, Intel Xeon)."]}